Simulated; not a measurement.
{"series": "CCHCHCC* → CHCHCC* + C*, on the clean faces of conductors", "what_changes": "the face", "about": "These values are gathered from the members' own records, and the series may have further members that aren't given here. A pair of members is compared in the methods that have both. The methods disagree on it if two put it in opposite orders, each by more than any stated margin, and it's otherwise too close to tell if one is within that margin. Signs are counted likewise. A percentage is null where the mean size is within the margin. Agreement between methods doesn't show that they're right.", "quantities": [{"quantity": "the reaction's energy, in eV", "methods_and_checks": ["Plane-wave PAW DFT. rev-vdW-DF2 made the structures and vibrations, from starts that learned potentials proposed, and r²SCAN+rVV10, optB88-vdW and RPBE are single points on those structures. optB88-vdW is close kin to rev-vdW-DF2, so their agreement shows little, and RPBE has no dispersion, so it binds large fragments too weakly. A star marks what is adsorbed. Each fragment is alone in its cell on a clean face, where a film that grows is crowded and rough. Energies are electronic, with no zero-point energy unless they say so. Against 9 binding energies of H, O and small molecules on Ru, Rh and Ir, derived from measurements, the mean absolute error was 0.33 eV (29% of the mean size) in rev-vdW-DF2, 0.49 (43%) in r²SCAN+rVV10, 0.33 (29%) in optB88-vdW and 0.29 (25%) in RPBE. In rev-vdW-DF2, all of them were too strong. RPBE's error is mostly that of NH₃ and two alkanes, which it binds too weakly or not at all. In rev-vdW-DF2, 7 differences between them of over 0.2 eV (0.61 on average) were 25% off, and 100% had the right sign. So rev-vdW-DF2 missed our pass mark (0.2 eV and 25%, with differences under 50% off and 85% right in sign). Trends between faces are barely tested. No measured case had a halogen, a precursor or a large ligand, or was on Mo or a compound."], "members": [{"member": "CoAl(110)", "rev-vdW-DF2": 0.51, "r²SCAN+rVV10": 0.36, "optB88-vdW": 0.54, "RPBE": 0.81}, {"member": "IrAl(110)", "rev-vdW-DF2": 0.93, "r²SCAN+rVV10": 0.74, "optB88-vdW": 0.98, "RPBE": 1.12}, {"member": "Mo(111)", "rev-vdW-DF2": 0.14, "r²SCAN+rVV10": 0.02, "optB88-vdW": 0.16, "RPBE": 0.11}, {"member": "RhAl(110)", "rev-vdW-DF2": 1.3, "r²SCAN+rVV10": 1.15, "optB88-vdW": 1.32, "RPBE": 1.51}, {"member": "RuAl(110)", "rev-vdW-DF2": 0.17, "r²SCAN+rVV10": -0.02, "optB88-vdW": 0.26, "RPBE": 0.2}, {"member": "β-Mo₂N(001)", "rev-vdW-DF2": -0.51, "r²SCAN+rVV10": -0.61, "optB88-vdW": -0.43, "RPBE": -0.31}], "agreement": {"margin": 0.05, "all methods but RPBE": {"on_each_member's_sign": {"agree": 4, "disagree": 0, "too_close_to_tell": 2}, "on_each_pair's_order": {"agree": 14, "disagree": 0, "too_close_to_tell": 1}}, "all methods": {"on_each_member's_sign": {"agree": 4, "disagree": 0, "too_close_to_tell": 2}, "on_each_pair's_order": {"agree": 14, "disagree": 0, "too_close_to_tell": 1}}, "r²SCAN+rVV10 against rev-vdW-DF2": {"on_each_member's_sign": {"agree": 4, "disagree": 0, "too_close_to_tell": 2}, "on_each_pair's_order": {"agree": 14, "disagree": 0, "too_close_to_tell": 1}, "mean_difference": -0.15, "mean_absolute_difference_as_percent_of_the_mean_size": 25.3, "mean_absolute_difference_in_changes_between_members_as_percent_of_their_mean_size": 5.6}, "optB88-vdW against rev-vdW-DF2": {"on_each_member's_sign": {"agree": 6, "disagree": 0}, "on_each_pair's_order": {"agree": 14, "disagree": 0, "too_close_to_tell": 1}, "mean_difference": 0.0483, "mean_absolute_difference_as_percent_of_the_mean_size": 8.1, "mean_absolute_difference_in_changes_between_members_as_percent_of_their_mean_size": 4.7}, "RPBE against rev-vdW-DF2": {"on_each_member's_sign": {"agree": 6, "disagree": 0}, "on_each_pair's_order": {"agree": 14, "disagree": 0, "too_close_to_tell": 1}, "mean_difference": 0.15, "mean_absolute_difference_as_percent_of_the_mean_size": 27.0, "mean_absolute_difference_in_changes_between_members_as_percent_of_their_mean_size": 18.7}}}, {"quantity": "the barrier, as the rise from the reactants to the highest of them, the top and the products, in eV", "methods_and_checks": ["Plane-wave PAW DFT. rev-vdW-DF2 made the structures and vibrations, from starts that learned potentials proposed, and r²SCAN+rVV10, optB88-vdW and RPBE are single points on those structures. optB88-vdW is close kin to rev-vdW-DF2, so their agreement shows little, and RPBE has no dispersion, so it binds large fragments too weakly. A star marks what is adsorbed. Each fragment is alone in its cell on a clean face, where a film that grows is crowded and rough. Energies are electronic, with no zero-point energy unless they say so. Against 15 barriers of small molecules on Ru, Rh, Ir and NiAl, derived from measurements (three are those of functionals that match molecular beams, one of them RPBE), the mean absolute error was 0.41 eV (46% of the mean size) in rev-vdW-DF2, 0.50 (55%) in r²SCAN+rVV10, 0.35 (39%) in optB88-vdW and 0.16 (18%) in RPBE. On average rev-vdW-DF2 put the 7 from the gas 0.56 eV (77%) too low, the 5 splittings on the surface 0.29 eV (31%) too low and the 3 recombinations 0.28 eV (22%) too high. In rev-vdW-DF2, 29 differences between them of over 0.2 eV (0.87 on average) were 58% off, and 86% had the right sign. So rev-vdW-DF2 missed our pass mark (0.2 eV and 25%, with differences under 50% off and 85% right in sign). RPBE met it. Trends between faces are barely tested. No measured case had a halogen, a precursor or a large ligand, or was on Mo or a silicide."], "members": [{"member": "CoAl(110)", "rev-vdW-DF2": 1.64, "r²SCAN+rVV10": 1.57, "optB88-vdW": 1.69, "RPBE": 1.89}, {"member": "IrAl(110)", "rev-vdW-DF2": 1.87, "r²SCAN+rVV10": 1.82, "optB88-vdW": 1.85, "RPBE": 1.8}, {"member": "Mo(111)", "rev-vdW-DF2": 1.24, "r²SCAN+rVV10": 1.22, "optB88-vdW": 1.3, "RPBE": 1.26}, {"member": "RhAl(110)", "rev-vdW-DF2": 2.02, "r²SCAN+rVV10": 1.99, "optB88-vdW": 2.05, "RPBE": 2.01}, {"member": "RuAl(110)", "rev-vdW-DF2": 1.41, "r²SCAN+rVV10": 1.41, "optB88-vdW": 1.45, "RPBE": 1.39}, {"member": "β-Mo₂N(001)", "rev-vdW-DF2": 0.8, "r²SCAN+rVV10": 0.77, "optB88-vdW": 0.94, "RPBE": 1.02}], "agreement": {"margin": 0.05, "all methods but RPBE": {"on_each_member's_sign": {"agree": 6, "disagree": 0}, "on_each_pair's_order": {"agree": 15, "disagree": 0}}, "all methods": {"on_each_member's_sign": {"agree": 6, "disagree": 0}, "on_each_pair's_order": {"agree": 14, "disagree": 1}}, "r²SCAN+rVV10 against rev-vdW-DF2": {"on_each_member's_sign": {"agree": 6, "disagree": 0}, "on_each_pair's_order": {"agree": 15, "disagree": 0}, "mean_difference": -0.0333, "mean_absolute_difference_as_percent_of_the_mean_size": 2.2, "mean_absolute_difference_in_changes_between_members_as_percent_of_their_mean_size": 5.4}, "optB88-vdW against rev-vdW-DF2": {"on_each_member's_sign": {"agree": 6, "disagree": 0}, "on_each_pair's_order": {"agree": 15, "disagree": 0}, "mean_difference": 0.05, "mean_absolute_difference_as_percent_of_the_mean_size": 3.8, "mean_absolute_difference_in_changes_between_members_as_percent_of_their_mean_size": 10.9}, "RPBE against rev-vdW-DF2": {"on_each_member's_sign": {"agree": 6, "disagree": 0}, "on_each_pair's_order": {"agree": 14, "disagree": 1}, "mean_difference": 0.065, "mean_absolute_difference_as_percent_of_the_mean_size": 6.6, "mean_absolute_difference_in_changes_between_members_as_percent_of_their_mean_size": 28.6}}}]}